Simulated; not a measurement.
{"formula": "W2FeNi6", "space_group": "C2/m", "property": "relaxed structure and formation energy", "method": {"name": "r²SCAN", "program": "dft", "known_error": "On magnetic metals in our tests, it missed measured formation enthalpies by 0.08 eV per atom and volumes by 2% on average. Its competing phases and elements may have used any of our builds. Put on one zero, their energies agreed within 0.13 meV per atom in nine of ten, but about one magnetic run in fifty ended in another state."}, "notes": ["A learned potential took the relaxation's first steps, and DFT finished it. No distortion of lower symmetry was looked for, except any that an order of spins or orbitals brings, so the crystal may be unstable against one.", "The values with spin–orbit coupling rest on a further run, with no atom moved and the spins started along c. All the others leave it out.", "The hull is built from a list of measured and predicted phases of these elements, in the same method. Most of those were relaxed by a learned potential and then loosely by DFT, which in a few left the potential's cell as it was.", "In our tests the cohesive energies of 22 transition metals missed by 0.4 eV per atom on average, and a compound carries its elements' errors in proportion.", "The states at the Fermi level are averaged over about 0.1 eV.", "A label such as Ni1 counts that element's sites, in the structure's order.", "The formation energy is relative to bcc W, ferromagnetic bcc Fe and ferromagnetic fcc Ni.", "Our list of phases has no other structure of this formula, so none was compared.", "r²SCAN puts the magnetic metals Cr, Fe and Co too low in energy beside many of their compounds, so one that has been made can seem unstable, most of all where that element is among its competing phases. In our tests, the formation energies of CoSb, Co₂P, Zr₂Co, HfCo₂, FeGe, FeSi and Cr₃Si lay about 0.1 to 0.2 eV per atom above measured ones, but those of Pt's alloys with Cr or Fe (CrPt₃, FePt, FePt₃ and Fe₃Pt) lay about as far below.", "r²SCAN can give a metal moments that are too large, or that the real one lacks, and can choose the wrong order."], "structure": {"cell": {"a": 10.853, "b": 3.558, "c": 5.741, "beta": 108.81}, "sites": [["W", "4i", 0.4389, 0, 0.6761], ["Fe", "2a", 0, 0, 0], ["Ni", "4i", 0.1099, 0, 0.6678], ["Ni", "4i", 0.2238, 0, 0.3317], ["Ni", "4i", 0.3327, 0, 0.0013]], "relaxed_in": "r²SCAN", "before_relaxation": {"source": "a calculated one from the Alexandria database", "space_group": "C2/m", "cell": {"a": 11.037, "b": 3.573, "c": 5.746, "beta": 109}, "sites": [["W", "4i", 0.4406, 0, 0.683], ["Fe", "2a", 0, 0, 0], ["Ni", "4i", 0.1089, 0, 0.6681], ["Ni", "4i", 0.223, 0, 0.3338], ["Ni", "4i", 0.3321, 0, 0.0008]]}}, "values": {"formation_energy_eV_per_atom": 0.057, "energy_above_hull_meV_per_atom": 145, "cohesive_energy_eV_per_atom": 5.33, "band_gap_eV": 0.0, "states_at_fermi_level_per_eV_per_atom": 0.86, "unenhanced_sommerfeld_coefficient_mJ_per_K2_per_mol_of_atoms": 2.03, "density_g_per_cm3": 12.27, "volume_Å3_per_atom": 11.66, "magnetic_order": "antiferromagnetic", "kind_of_order_is_decided_in_this_method": true, "net_moment_μB_per_formula_unit": 0.0, "formation_energy_with_spin_orbit_eV_per_atom": 0.061, "band_gap_with_spin_orbit_eV": 0.0, "states_at_fermi_level_with_spin_orbit_per_eV_per_atom": 0.86, "dimensions_of_bonding": 3, "is_polar": false, "nearest_neighbours_Å": {"W–Ni": 2.49, "W–Fe": 2.5, "Ni–Ni": 2.52}, "neighbours": {"W": "9 Ni at 2.49 to 2.58 Å, 2 Fe at 2.50 Å and 1 W at 2.75 Å [cuboctahedron]", "Fe": "4 W at 2.50 Å and 8 Ni (4 at 2.54 and 4 at 2.56 Å) [cuboctahedron]", "Ni1": "7 Ni at 2.53 to 2.61 Å, 1 Fe at 2.56 Å and 4 W at 2.58 Å [cuboctahedron]", "Ni2": "3 W (2 at 2.50 and 1 at 2.53 Å), 8 Ni at 2.53 to 2.61 Å and 1 Fe at 2.56 Å [cuboctahedron]", "Ni3": "2 W at 2.49 and 2.57 Å, 8 Ni at 2.52 to 2.56 Å and 2 Fe at 2.54 Å [cuboctahedron]"}, "shortest_distances_of_other_pairs_Å": {"Fe–Fe": 3.56}, "lowest_mixture_of_other_formulas": [{"formula": "FeNi3", "space_group": "Pm-3m", "share_of_atoms": 0.444, "formation_energy_eV_per_atom": -0.13, "structure_is_from": "the Materials Project"}, {"formula": "WNi3", "space_group": "Pmmn", "share_of_atoms": 0.444, "formation_energy_eV_per_atom": -0.068, "structure_is_by_analogy": true}, {"formula": "W", "share_of_atoms": 0.111}], "energy_above_that_mixture_meV_per_atom": 145}, "run_times": {"relaxation_and_ground_state": ["The learned potential PET-OMat, first guess at the structure, which DFT may not use (9 atoms): 9 s on 4 vCPUs (AMD EPYC).", "r²SCAN single point, 2 runs (9 atoms): 9 s (360 k-points, light settings) and 11 s (100 k-points, spin-polarised) on 4 vCPUs (AMD EPYC).", "r²SCAN single point, 16 runs (spin-polarised): from 9 s (9 atoms, 360 k-points, light settings) to 75 s (36 atoms, 96 k-points, light settings) on 16 vCPUs (AMD EPYC), summing to 6.2 min.", "r²SCAN relaxation, 3 runs: from 12 s (9 atoms, 392 k-points, 6 steps) to 36 s (18 atoms, 225 k-points, spin-polarised, 5 steps) on 16 vCPUs (AMD EPYC), summing to 80 s.", "r²SCAN single point with band energies, 2 runs (18 atoms, 450 k-points, bands at 159 k-points, spin-polarised): 56 to 59 s each on 16 vCPUs (AMD EPYC).", "r²SCAN single point with density of states (18 atoms, 108 k-points, 864-point k-mesh for the density of states, spin-polarised): 35 s on 16 vCPUs (AMD EPYC).", "r²SCAN+SOC single point with density of states (18 atoms, 108 k-points, 864-point k-mesh for the density of states): 2.6 min on 16 vCPUs (AMD EPYC).", "Together these used 3.4 vCPU-hours."]}}